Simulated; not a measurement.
{"material": "HfC on Si(110)", "family": "metallic compounds on silicon and germanium", "design": {"semiconductor": "Si", "face": "(110)", "contact": "HfC"}, "name": "HfC on Si(110)", "semiconductor": "Si", "semiconductor_face": "(110)", "contact": "HfC", "contact_structure": "rock salt", "contact_space_group": "Fm-3m", "spin": "none, so any magnetic order is left out", "terminating_element": null, "segregated_element": null, "method": "Periodic cells of alternating semiconductor and contact, each with two interfaces and its own orientation of the contact, which takes the strain. The learned potential PET-MAD chose each cell's endings and arrangement. Our DFT code then relaxed all but the semiconductor's middle in r²SCAN (PAW, 480 eV). A barrier joins r²SCAN's Fermi level to the bulk's HSE06 band edges through the electrostatic potential in that middle, with spin–orbit coupling in the valence edge. It and the interface energy are means of the cell's two interfaces. The interface energy is against the bulk semiconductor and the strained contact, whose strain energy is the learned potential's, at the chemical potentials given, which are in the middle of any range that is left free, and against the pure element for any added atoms. That with no reservoir has each cell at the potentials that favour it least, of those that the two crystals allow. A relaxation has settled once its forces are under 0.12 eV/Å and the next step promises under 0.03 eV, or once they are under 0.35 eV/Å and two steps have gained under 0.03 eV.", "check_against_measurements": {"summary": "This method failed its comparison with measurements on such contacts. Against published barriers of 12 compound contacts on Si and Ge, half of them sputtered nitrides and most with one reading, it was 0.30 eV off (root mean square). The difference between two contacts was 0.36 eV off, which is worse than the 0.26 eV of predicting none, and had the right sign in only 7 of 18 pairs that differ by 0.2 eV or more. Three of the nitrides, including the worst miss, had an amorphous layer at the interface, which the calculation lacks, but it fails without them too. SiGe and interface energies are unchecked. So these values are this method's, and aren't known to be a real contact's.", "properties": {}}, "notes": ["with one cell, the barrier is that of the arrangement found, and another search could give a different one", "every interface is clean and at 0 K; the search lets the outer 3 to 4 Å of each crystal mix, which for a reactive metal can take up most or all of the contact, as that may be only 11 Å thick", "the search is short and can miss the lowest arrangement, and the barriers have no image lowering or band bending", "the k-mesh is shifted to leave out the zone's centre, so states at a band's very edge aren't sampled; a negative barrier means that the Fermi level lies in the band, and its size is rough", "VASP supplied the band edges' small steps from the k-mesh to the true extrema, and the spin–orbit shift"], "electron_barrier_eV": 0.61, "hole_barrier_eV": 0.51, "hse06_band_gap_eV": 1.12, "interface_energy_J_per_m2": 1.17, "interface_energy_with_no_reservoir_J_per_m2": 2.34, "values_are": "means over the cells", "cells_without_a_result": 0, "barrier_standard_error_eV": 0.14, "barrier_standard_error_is": "from the 0.14 eV by which such a contact's cells usually scatter", "chemical_potentials_against_the_elements_eV": {"Si": 0.0, "Hf": -1.14, "C": -1.14}, "cells": [{"contact_face": "(110)", "contact_strains_percent": [1.5, 1.5], "area_angstrom2": 62.8, "formula": "C24Hf32Si81", "electron_barrier_eV": 0.61, "hole_barrier_eV": 0.51, "interface_energy_J_per_m2": 1.17, "k_mesh": [4, 4, 1], "largest_force_eV_per_angstrom": 0.101, "relaxation_settled": true, "thickest_mixed_layer_angstrom": 0.0, "contact_atoms": 56, "contact_atoms_over_3.6_angstrom_from_the_semiconductors": 32, "structure_from_the_learned_potential": {"lattice_angstrom": [[3.846, 5.44, 0.0], [-7.693, 5.44, 0.0], [0.837, -0.447, 37.974]], "species": ["Hf", "Hf", "Hf", "C", "Hf", "C", "C", "C", "Hf", "Hf", "Hf", "Hf", "C", "C", "C", "C", "Hf", "Hf", "Hf", "Hf", "Si", "Si", "Si", "Si", "Si", "Si", "Si", "Si", "Si", "Si", "Si", "Si", "Si", "Si", "Si", "Si", "Si", "Si", "Si", "Si", "Si", "Si", "Si", "Si", "Si", "Si", "Si", "Si", "Si", "Si", "Si", "Si", "Si", "Si", "Si", "Si", "Si", "Si", "Si", "Si", "Si", "Si", "Si", "Si", "Si", "Si", "Si", "Si", "Si", "Si", "Si", "Si", "Si", "Si", "Si", "Si", "Si", "Si", "Si", "Si", "Si", "Si", "Si", "Si", "Si", "Si", "Si", "Si", "Si", "Si", "Si", "Si", "Si", "Si", "Si", "Si", "Si", "Si", "Si", "Si", "Si", "Hf", "Hf", "Hf", "Hf", "C", "C", "Hf", "C", "C", "Hf", "Hf", "Hf", "C", "C", "Hf", "Hf", "C", "C", "Hf", "Hf", "C", "C", "C", "C", "Hf", "Hf", "Hf", "Hf", "C", "C", "C", "C", "Hf", "Hf", "Hf", "Hf"], "cartesian_positions_angstrom": [[2.721, 5.392, -17.464], [0.798, 2.667, -17.447], [-1.143, 8.138, -17.452], [-1.144, 4.045, -17.464], [-3.068, 5.416, -17.437], [0.783, 6.769, -17.45], [-4.968, 6.771, -17.361], [-3.048, 9.479, -17.355], [-0.183, 5.386, -16.02], [-2.101, 2.682, -15.999], [-5.937, 5.427, -15.848], [-4.01, 8.115, -15.809], [-0.207, 1.327, -15.783], [1.718, 4.017, -15.78], [-2.086, 6.745, -15.723], [-3.97, 4.061, -15.718], [2.638, 5.387, -14.335], [0.55, 2.83, -14.263], [-0.984, 8.037, -14.24], [-2.858, 5.287, -14.183], [-2.85, 9.729, -13.556], [-5.084, 6.728, -13.506], [-2.349, 2.064, -13.316], [-0.009, 5.56, -13.287], [-3.855, 4.188, -11.709], [-1.916, 8.078, -11.68], [-5.708, 8.086, -11.614], [-3.832, 9.489, -11.466], [0.056, 4.082, -11.469], [-1.942, 2.915, -11.225], [-3.87, 5.445, -9.7], [-1.909, 6.772, -9.686], [-5.767, 6.81, -9.63], [0.013, 0.025, -9.604], [0.051, 5.458, -9.569], [-1.893, 1.367, -9.509], [-1.909, 8.138, -7.745], [-3.852, 4.095, -7.743], [-5.764, 8.166, -7.698], [-3.828, 9.507, -7.702], [0.012, 4.085, -7.661], [-1.921, 2.745, -7.631], [-1.924, 6.808, -5.788], [-5.762, 6.798, -5.774], [-1.916, 1.357, -5.744], [-3.844, 5.433, -5.79], [0.008, -0.005, -5.776], [0.002, 5.453, -5.754], [-3.846, 4.08, -3.846], [-3.846, 9.519, -3.846], [0.0, 4.08, -3.846], [-1.923, 8.159, -3.846], [1.923, 2.72, -3.846], [-1.923, 2.72, -3.846], [-1.923, 6.8, -1.923], [-5.77, 6.8, -1.923], [-1.923, 1.36, -1.923], [-3.846, 5.44, -1.923], [0.0, 0.0, -1.923], [0.0, 5.44, -1.923], [-3.846, 4.08, 0.0], [-3.846, 9.519, 0.0], [0.0, 4.08, 0.0], [-1.923, 8.159, 0.0], [1.923, 2.72, 0.0], [-1.923, 2.72, 0.0], [-1.923, 6.8, 1.923], [-5.77, 6.8, 1.923], [-1.923, 1.36, 1.923], [-3.846, 5.44, 1.923], [0.0, 0.0, 1.923], [0.0, 5.44, 1.923], [-3.846, 4.08, 3.846], [-3.846, 9.519, 3.846], [0.0, 4.08, 3.846], [-1.923, 8.159, 3.846], [1.923, 2.72, 3.846], [-1.923, 2.72, 3.846], [-1.908, 6.766, 5.723], [-5.779, 6.788, 5.758], [-1.938, 1.381, 5.808], [-3.85, 5.443, 5.774], [-0.025, 0.014, 5.743], [0.017, 5.404, 5.823], [-1.931, 8.213, 7.553], [-3.873, 9.502, 7.623], [1.934, 2.685, 7.688], [-3.839, 4.09, 7.708], [-1.945, 2.72, 7.769], [0.0, 4.049, 7.802], [-1.89, 6.823, 9.412], [-0.076, 0.069, 9.449], [-5.752, 6.677, 9.556], [0.038, 5.46, 9.743], [-3.75, 5.345, 9.73], [-1.936, 1.495, 9.798], [-1.19, 8.335, 11.033], [1.841, 2.55, 11.464], [-4.345, 9.963, 11.499], [-2.985, 3.868, 11.552], [-1.287, 6.119, 11.858], [-1.007, 2.082, 12.417], [-5.393, 5.137, 12.418], [0.818, 4.865, 12.487], [-3.272, 7.723, 12.546], [1.657, 6.345, 13.921], [-0.27, 3.567, 13.954], [-0.309, 7.687, 13.99], [-4.181, 6.311, 14.016], [-2.252, 9.066, 14.018], [-2.246, 4.959, 14.055], [3.552, 4.962, 14.223], [-6.057, 7.659, 14.235], [-1.251, 6.329, 15.567], [-3.193, 3.586, 15.574], [-1.278, 2.257, 15.637], [-5.094, 4.942, 15.664], [2.586, 3.599, 15.67], [0.662, 0.878, 15.681], [0.649, 4.971, 15.655], [-3.172, 7.67, 15.697], [-2.214, 9.031, 17.3], [1.619, 6.323, 17.25], [-4.136, 6.312, 17.298], [-0.304, 3.607, 17.249], [1.631, 2.233, 17.338], [-2.225, 4.967, 17.284], [3.553, 4.954, 17.333], [-0.302, 7.683, 17.267], [-1.26, 6.322, 18.911], [2.59, 3.591, 18.926], [-3.184, 3.602, 18.908], [0.667, 0.869, 18.925], [-5.096, 4.951, 18.907], [-1.27, 2.247, 18.85], [-3.171, 7.674, 18.923], [0.654, 4.968, 18.848]]}, "structure_relaxed_in_r2scan": {"lattice_angstrom": [[3.846, 5.44, 0.0], [-7.693, 5.44, 0.0], [0.832, -0.433, 38.02]], "species": ["Hf", "Hf", "Hf", "C", "Hf", "C", "C", "C", "Hf", "Hf", "Hf", "Hf", "C", "C", "C", "C", "Hf", "Hf", "Hf", "Hf", "Si", "Si", "Si", "Si", "Si", "Si", "Si", "Si", "Si", "Si", "Si", "Si", "Si", "Si", "Si", "Si", "Si", "Si", "Si", "Si", "Si", "Si", "Si", "Si", "Si", "Si", "Si", "Si", "Si", "Si", "Si", "Si", "Si", "Si", "Si", "Si", "Si", "Si", "Si", "Si", "Si", "Si", "Si", "Si", "Si", "Si", "Si", "Si", "Si", "Si", "Si", "Si", "Si", "Si", "Si", "Si", "Si", "Si", "Si", "Si", "Si", "Si", "Si", "Si", "Si", "Si", "Si", "Si", "Si", "Si", "Si", "Si", "Si", "Si", "Si", "Si", "Si", "Si", "Si", "Si", "Si", "Hf", "Hf", "Hf", "Hf", "C", "C", "Hf", "C", "C", "Hf", "Hf", "Hf", "C", "C", "Hf", "Hf", "C", "C", "Hf", "Hf", "C", "C", "C", "C", "Hf", "Hf", "Hf", "Hf", "C", "C", "C", "C", "Hf", "Hf", "Hf", "Hf"], "cartesian_positions_angstrom": [[2.702, 5.399, -17.512], [0.774, 2.68, -17.488], [-1.155, 8.142, -17.481], [-1.16, 4.051, -17.48], [-3.081, 5.411, -17.465], [0.761, 6.773, -17.468], [-4.988, 6.775, -17.394], [-3.068, 9.483, -17.389], [-0.203, 5.401, -16.02], [-2.112, 2.686, -16.003], [-5.951, 5.426, -15.884], [-4.031, 8.113, -15.868], [-0.212, 1.342, -15.821], [1.705, 4.018, -15.82], [-2.117, 6.758, -15.725], [-3.99, 4.07, -15.722], [2.634, 5.402, -14.391], [0.552, 2.844, -14.312], [-0.975, 8.019, -14.227], [-2.87, 5.286, -14.194], [-2.871, 9.711, -13.592], [-5.111, 6.747, -13.541], [-2.325, 2.037, -13.29], [0.05, 5.583, -13.275], [-3.834, 4.194, -11.675], [-1.912, 8.11, -11.627], [-5.69, 8.055, -11.598], [-3.838, 9.494, -11.456], [0.057, 4.066, -11.481], [-1.944, 2.902, -11.214], [-3.866, 5.449, -9.667], [-1.898, 6.762, -9.681], [-5.764, 6.811, -9.6], [0.014, 0.026, -9.59], [0.058, 5.437, -9.564], [-1.892, 1.362, -9.496], [-1.902, 8.125, -7.735], [-3.854, 4.09, -7.728], [-5.762, 8.17, -7.683], [-3.819, 9.502, -7.701], [0.014, 4.081, -7.655], [-1.922, 2.744, -7.624], [-1.922, 6.805, -5.781], [-5.758, 6.798, -5.77], [-1.912, 1.355, -5.743], [-3.843, 5.433, -5.783], [0.014, -0.008, -5.775], [0.003, 5.453, -5.752], [-3.846, 4.08, -3.846], [-3.846, 9.519, -3.846], [0.0, 4.08, -3.846], [-1.923, 8.159, -3.846], [1.923, 2.72, -3.846], [-1.923, 2.72, -3.846], [-1.923, 6.8, -1.923], [-5.77, 6.8, -1.923], [-1.923, 1.36, -1.923], [-3.846, 5.44, -1.923], [0.0, 0.0, -1.923], [0.0, 5.44, -1.923], [-3.846, 4.08, 0.0], [-3.846, 9.519, 0.0], [0.0, 4.08, 0.0], [-1.923, 8.159, 0.0], [1.923, 2.72, 0.0], [-1.923, 2.72, 0.0], [-1.923, 6.8, 1.923], [-5.77, 6.8, 1.923], [-1.923, 1.36, 1.923], [-3.846, 5.44, 1.923], [0.0, 0.0, 1.923], [0.0, 5.44, 1.923], [-3.846, 4.08, 3.846], [-3.846, 9.519, 3.846], [0.0, 4.08, 3.846], [-1.923, 8.159, 3.846], [1.923, 2.72, 3.846], [-1.923, 2.72, 3.846], [-1.879, 6.75, 5.71], [-5.768, 6.778, 5.754], [-1.913, 1.379, 5.801], [-3.833, 5.446, 5.758], [-0.01, -0.002, 5.747], [0.049, 5.393, 5.82], [-1.879, 8.181, 7.534], [-3.827, 9.454, 7.609], [1.96, 2.653, 7.69], [-3.801, 4.08, 7.668], [-1.9, 2.718, 7.751], [0.041, 4.048, 7.804], [-1.779, 6.802, 9.402], [-0.036, 0.012, 9.427], [-5.726, 6.656, 9.591], [0.136, 5.439, 9.744], [-3.691, 5.357, 9.661], [-1.829, 1.476, 9.758], [-1.168, 8.326, 11.052], [1.824, 2.599, 11.454], [-4.405, 9.959, 11.478], [-3.033, 4.021, 11.54], [-1.275, 6.164, 11.888], [-1.081, 2.146, 12.435], [-5.443, 5.169, 12.445], [0.792, 4.869, 12.524], [-3.314, 7.765, 12.562], [1.622, 6.384, 13.925], [-0.313, 3.591, 13.975], [-0.353, 7.695, 14.05], [-4.227, 6.337, 14.035], [-2.274, 9.09, 14.024], [-2.29, 4.996, 14.074], [3.53, 4.991, 14.214], [-6.089, 7.695, 14.235], [-1.28, 6.351, 15.599], [-3.22, 3.606, 15.586], [-1.306, 2.277, 15.672], [-5.133, 4.973, 15.69], [2.556, 3.623, 15.681], [0.629, 0.902, 15.683], [0.62, 4.99, 15.701], [-3.207, 7.692, 15.722], [-2.242, 9.051, 17.318], [1.589, 6.344, 17.28], [-4.163, 6.335, 17.317], [-0.333, 3.63, 17.284], [1.601, 2.261, 17.353], [-2.25, 4.986, 17.309], [3.524, 4.982, 17.344], [-0.326, 7.702, 17.307], [-1.289, 6.343, 18.929], [2.565, 3.613, 18.929], [-3.212, 3.623, 18.925], [0.644, 0.888, 18.921], [-5.124, 4.974, 18.918], [-1.293, 2.269, 18.875], [-3.199, 7.693, 18.93], [0.631, 4.984, 18.879]]}}], "notes_on_the_results": {"notes": ["the search could add or remove atoms at the chemical potentials given, as if from a reservoir, and the interface energy includes what that gained; had the two crystals been their only source, with pure elements left over, the same cells would give 2.34 J/m², or less if those elements reacted in turn"]}, "run_times": ["structure search with the learned potential PET-MAD, 7 runs (98 to 263 atoms): 445 to 993 s each on 16 vCPUs (AMD EPYC, Intel Xeon).", "r²SCAN relaxation in our DFT code (137 atoms): 177 s on 16 vCPUs (Intel Xeon).", "r²SCAN single point in our DFT code (137 atoms): 633 s on 16 vCPUs (AMD EPYC)."]}